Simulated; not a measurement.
{"formula": "LiRh2Zn3", "space_group": "Cmmm", "property": "Bader charges", "method": {"name": "r²SCAN, with Bader's analysis of the density", "program": "our DFT code", "known_error": "In our tests on over 100 crystals, our DFT code's and VASP's mean charges of an element differed by 0.01 e in the median, and by about 0.3 e at most, in perchlorates, where our DFT code's match a calculation with all the electrons."}, "notes": ["Sites are numbered by element in the order of the structure's list, and are given only where an element's atoms differ by 0.05 e or more.", "A Bader charge is not an oxidation state: in a salt it's usually smaller, and in an alloy it also counts how the atoms share the space.", "Our own script averages the atoms' charges, and gives any maximum of the density on a bond between two like atoms of a non-metal or metalloid to those atoms.", "Electrons between the atoms, as in an electride, count as an atom's unless the density has a maximum there."], "structure": {"cell": {"a": 4.172, "b": 12.722, "c": 3.027}, "sites": [["Li", "2a", 0, 0, 0], ["Rh", "4i", 0, 0.3425, 0], ["Zn", "2c", 0.5, 0, 0.5], ["Zn", "4j", 0, 0.1751, 0.5]], "relaxed_in": "r²SCAN", "starting_structure": "a calculated one from the Alexandria database"}, "values": {"mean_charges_e": {"Li": 0.85, "Rh": -0.71, "Zn": 0.19}, "charges_of_unlike_sites_e": {"Zn1": 0.05, "Zn2": 0.26}, "mean_basin_volumes_Å3": {"Li": 3.2, "Rh": 18.1, "Zn": 13.6}}, "ground_state": {"method": "r²SCAN", "program": "our DFT code", "energy_above_hull_meV_per_atom": 13, "magnetic_order": "none"}, "run_times": {"this_property": ["Our DFT code, r²SCAN single point with Bader charges (6 atoms, 1,080 k-points): 32 s on 4 vCPUs (Intel Xeon)."]}}